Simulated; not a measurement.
{"formula": "SrYAuSe3", "space_group": "Pnma", "property": "point defect", "of": {"defect": "Se vacancy", "site": ["Se", "4c", 0.2398, 0.25, 0.3394]}, "method": {"name": "r²SCAN+rVV10 supercell at one k-point, searched from several starting structures in PBEsol, corrected for its size, and set against HSE06's band edges", "program": "VASP 6.6.1, with our DFT code for the band edges and the permittivity, and pydefect 0.10.1 for the correction", "known_error": "Seven anion vacancies' levels were 0.6 eV from measured ones on average; formation energies were 0.5 eV off for Schottky and Frenkel pairs, nearly all in halides, and a like calculation of neutral oxygen vacancies was 0.8 eV off."}, "notes": ["Charges from +2 to −2 were calculated, in a supercell of 72 atoms whose images lie 10.6 Å apart. There, at one mean-value k-point, away from Γ, VASP relaxed 15 defect structures with PBEsol, and then, with r²SCAN+rVV10, the best at each charge that the defect held. A relaxation stops, often at its first step in the second functional, once it is predicted to gain under 4 meV more in the first or 8 meV in the second, and that gain is counted. One that runs out of steps may have up to 50 meV left. The size correction (after Kumagai and Oba) uses a static permittivity taken as 14 to 21 by axis. In our DFT code's perturbation theory with r²SCAN a polar vibration is too near zero in frequency to fix the permittivity, and that vibration is taken as real and very soft. Of three sites it is on the one that is lowest at a charge of +2, by 0.03 and 0.07 eV in PBEsol. Its other charges were started only there, and on another site its levels may differ.", "The remaining notes are on the crystal's structure and ground state.", "The gap in r²SCAN+rVV10 is typically 20 to 30% too narrow, by our tests."], "caution": "Some of these results are doubtful; see the notes after them.", "structure": {"cell": {"a": 10.632, "b": 4.12, "c": 13.716}, "sites": [["Sr", "4c", 0.2377, 0.25, 0.0075], ["Y", "4c", 0.4891, 0.25, 0.2473], ["Au", "4c", 0.254, 0.25, 0.717], ["Se", "4c", 0.0626, 0.25, 0.604], ["Se", "4c", 0.2398, 0.25, 0.3394], ["Se", "4c", 0.4553, 0.25, 0.6095]], "relaxed_in": "r²SCAN+rVV10", "starting_structure": "a calculated one from the Open Quantum Materials Database"}, "values": {"host_band_gap_eV": 2.03, "stable_charges": [0, -2], "further_charges_may_be_stable": true, "transition_levels": [{"charges": "0/-2", "above_valence_band_eV": 1.68, "below_conduction_band_eV": 0.36}], "formation_energy_with_fermi_level_at_valence_band_top_eV": {"+2": 1.75, "0": 1.32, "-1": 3.05, "-2": 4.67}, "formation_energy_with_fermi_level_in_mid_gap_eV": 1.32, "growth_for_these_energies": {"favours_the_defect": "most", "chemical_potentials_from_elements_at_0_K_eV": {"Se": -0.18}, "in_equilibrium_with": ["the phases into which the crystal would decompose, in its place", "elemental Au", "solid AuSe from the Materials Project"]}, "capture_of_a_carrier": {"charge_before": -2, "captures": "hole", "zero_phonon_line_eV": 1.62, "relaxation_energy_eV": 0.4, "mean_phonon_energy_meV": 18, "huang_rhys_factor": 23.0, "classical_barrier_to_nonradiative_capture_eV": 0.92, "emission_peak_if_radiative_eV": 1.22, "emission_width_at_300_K_eV": 0.35}}, "ground_state": {"method": "r²SCAN+rVV10", "program": "our DFT code", "energy_above_hull_meV_per_atom": 50, "magnetic_order": "none"}, "notes_on_the_results": {"notes": ["Aligned by the mean electrostatic potential, HSE06's valence-band top lies 0.30 eV below r²SCAN+rVV10's, and its conduction-band bottom 0.19 eV above r²SCAN+rVV10's, whose gap is 1.55 eV with the supercell's settings. These values leave out spin–orbit coupling, which narrows the ground state's gap by 0.07 eV. Unless it is said below, a deep level stays put while those edges move, so its depth changes by that edge's shift.", "The level (0/−2) takes more than one electron at once, but there the charge −1 lies 0.05 eV higher, so near that a negative U isn't shown. No positive state was found to be stable in the gap (though the crossing (+2/0) lies only 0.22 eV inside the valence band).", "At a charge of 0, one Au atom nearby moves 1.0 Å towards the site, and then has 1 Au at 2.67 Å, 3 Se at 2.78 to 2.98 Å, 2 Y at 3.05 Å and 2 Sr at 3.42 to 3.66 Å, while one other Au atom moves 1.0 Å towards the site. At a charge of −2, one Au atom nearby moves 2.4 Å, into the empty site, and then has 1 Au at 2.76 Å, 2 Sr at 2.93 to 3.07 Å and 2 Y at 3.02 Å.", "At a charge of +2 it or the atoms near it can rearrange, but the best such structure that was found misses being stable by 0.43 eV where it comes nearest: its 2 nearest Au (at first 2.66 Å away) move about 0.25 Å outwards, its 2 nearest Y (at first 2.93 Å away) move about 0.2 Å outwards, and its 2 nearest Sr (at first 3.10 Å away) move about 0.15 Å outwards.", "These energies put the crystal 50 meV per atom above its competing phases of other formulas, so it is taken as level with them, which narrows the chemical potentials' range or fixes them.", "At a charge of −2 the defect can capture a hole from the valence-band top, which frees 1.62 eV. The atoms then move, by 6.6 amu^½ Å in mass-weighted distance, and give 0.40 eV to phonons, so the emission peaks at 1.22 eV. Of that relaxation, 0.13 eV is the correction for the cell's size, mostly for the ions' polarisation beyond it. The motion and its forces are only those within the cell. By the forces that set off that motion, the phonons' mean energy is 18 meV, and so the Huang–Rhys factor is 23. That makes the band 0.20 eV wide at half its height in the cold, and 0.35 eV at 300 K. The two states' parabolas cross 0.92 eV up, which is the classical barrier to capture without light. Any error in HSE06's gap passes into these energies. This capture is at the level (−1/−2), 1.62 eV above the valence-band top and 0.41 eV below the conduction-band bottom. That isn't among the levels above, since the state at a charge of −1 misses being stable by 0.05 eV where it comes nearest. In that state, with one unpaired electron and 39% of the atoms' spin on two Au, one Au atom nearby moves 2.1 Å, into the empty site, and then has 1 Au at 2.70 Å, 2 Sr at 3.01 to 3.33 Å, 2 Y at 3.04 Å and 1 Se at 3.19 Å. Stiff modes rule the phonons' mean energy, so the Huang–Rhys factor is a lower bound. In our tests in GaN, this method's emission peaks were 0.15 to 0.9 eV too low.", "At a charge of −2 it has in effect become Au on Se's site beside a vacancy of Au. No barrier to that change was calculated, so a plain vacancy may persist, with other levels. Only the nearest neighbours are listed, so longer bonds may be left out."]}, "run_times": {"this_property": ["Our DFT code, r²SCAN single point (24 atoms, 20 k-points): 27 s on 4 vCPUs (Intel Xeon).", "Our DFT code, r²SCAN single point (24 atoms, 72 k-points): 18 s on 16 vCPUs (Intel Xeon).", "Our DFT code, r²SCAN single point with band energies, 2 runs (24 atoms): 14 s (20 k-points, bands at 36 k-points) and 15 s (63 k-points, bands at 4 k-points) on 16 vCPUs (Intel Xeon).", "Our DFT code, r²SCAN single point with band energies (24 atoms, 20 k-points, bands at 4 k-points): 32 s on 4 vCPUs (Intel Xeon).", "Our DFT code, HSE06 single point with band energies (24 atoms, 24 k-points, bands at 1 k-point): 3.5 min on 32 vCPUs (Intel Xeon).", "Our DFT code, r²SCAN DFPT Γ-point phonons, permittivity and Born charges with their ground state (24 atoms, 32 k-points, 216-point k-mesh for the density and further k-points of its own for the field's response): 11 min on 16 vCPUs (Intel Xeon).", "Our DFT code, r²SCAN DFPT Γ-point phonons with their ground state (24 atoms, 96 k-points): 5.3 min on 16 vCPUs (Intel Xeon).", "pydefect, finite-size charge corrections, 17 runs: 2 to 3 s each on 4 vCPUs, summing to 39 s.", "Its runs, timed or not, include those on the perfect crystal, and any on an element, but not those behind its hull of competing phases."]}}